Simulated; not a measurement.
{"film": "amorphous In–Si–Zn oxide (In:Si:Zn = 3:1:2)", "defect": "one added H", "series": "Added H atoms in amorphous In–Si–Zn oxide (In:Si:Zn = 3:1:2), from site to site", "method": "Plane-wave PAW DFT in our DFT code, at the one k-point (¼, ¼, ¼) and at the film's own fixed lattice. r²SCAN found the structures, with the middle of a smooth cutoff at 330 eV in the searches and then at 540 eV. HSE06, DD-PBE0 and HISS are single points at those structures, at 510 eV. DD-PBE0 has 1/ε∞ = 0.282 of exact exchange, by the film's calculated ε∞, and HISS is a double range-separated hybrid. An even number of electrons was relaxed without spin, and then tested for a lower magnetic state in r²SCAN, but in the hybrids only at saddles with a narrow gap. \"HSE06, relaxed\" is no single point, but has each structure converged again in HSE06. At each charge DFT relaxed starting structures about the site, and for a full shell that stayed there a learned potential proposed more. The lowest form at the site was taken, which needn't be the lowest in the cell. Where hops were searched, it then settled, step by step, into any lower minimum that it reaches with its electrons kept, either over less than 0.2 eV or, if that minimum is no hop away, by a way no higher than its lowest hop. Values are for the settled form unless they say otherwise. H was searched throughout one sphere, of radius 3.5 Å about an O, so its forms lie at different places. At +1 it's a hydroxyl. At −1 it was searched as H⁻ on metal, and separately as a hydroxyl beside two electrons that metals trap within 4.2 Å of the H, and a level takes the lower of those in each method unless it says otherwise. That second search mostly began by drawing two metals together as the O between them made way, or by making room for a lone pair on any Sn, Sb or Ge. It had no learned potential, hops or settling, so how fast its form arises is unknown, and charge 0 wasn't started from it. A formation energy has the Fermi level at the conduction edge, counts O from ½O₂ and H from ½H₂ at rest, and has Kumagai and Oba's correction for a charge's images. A level (q/q′) is the Fermi level at which those charges tie. Levels are counted from the same method's conduction edge in the perfect cell, with its atoms at rest, so a negative one is in the gap and a positive one in the band. That edge is at Γ, from a 2×2×2 mesh. Electrons that spread over more than a quarter of the atoms are the band's, and give no value. Atoms' shares and charges, lengths and harmonic wavenumbers are r²SCAN's. A free energy adds the ideal gas and three modes for each atom that comes or goes, and no other change in the film's vibrations or edges. To see whether the glass itself had relaxed, each full shell's form was undone, with any missing O put back in the best of up to 25 holes. A form one hop away wasn't, and may include such a gain. It's the end of one of the lowest few hops, and others may end lower. A metal counts as bonded to O and to H within 2.65 and 2.45 Å for In, 2.15 and 1.95 Å for Si and 2.5 and 2.25 Å for Zn. A bond to O is broken or made if it passes that by 0.15 Å on both sides. Coordinates are in Å from the O, the vacant site, the H or the middle of two H.", "film's_making": "The film is modelled by 6 cubic and periodic cells of 145 atoms, with no surface and no hydrogen of their own. They're fully oxidised (In at +3, Si at +4, Zn at +2), so no cation dopes them, and they have no carriers. A learned potential cooled each from a melt, at 30 K/ps from 1,900 to 700 K, at no pressure. Its cations began mixed at random, and cells so small can't show whether they would separate. r²SCAN relaxed the cells to zero pressure, though a cube keeps a shear stress, mostly of 1 to 2 GPa, and aged them: it put a vacancy (neutral, and +2) or a proton at each O, or a hydride beside each metal atom, relaxed, undid that and relaxed again, and kept forms that were over 0.04 eV lower with no O–O or metal–metal bond. A wider search can still find lower ones. A sputtered or ALD film isn't made so, and its structure may differ.", "known_errors": "A random sample of defects was repeated, across some tens of amorphous oxides of In or Sn with various other cations. At the same structures, 34 r²SCAN levels differed in VASP by 0.03 eV, and 70 formation energies by 0.05 (root mean squares; 2 and 4% of the gap). From each method's conduction edge, 136 levels lay on average 0.53 eV higher in r²SCAN than in the RPA with G₀W₀'s edge, and 0.38 higher in HSE06 (20 and 14% of G₀W₀'s gap). DD-PBE0's and HISS's differed from the RPA's by 2 and 4% of it (root mean squares), though their gaps are 19 and 23% wider. None of those was a one-electron level, or that of a hydroxyl's own search. At 16 sites in ten oxides with other cations than In, Ga and Zn, about 50% more starts were added to r²SCAN's search for a hydroxyl at −1. Fourteen kept their energy within 0.05 eV. One came out 0.09 eV higher, and one 0.74 lower, which lowers its level by about a third of r²SCAN's gap. The following tests are of the same methods in amorphous In–Ga–Zn oxides. At 34 sites r²SCAN's search was repeated with twice the effort and another seed. Of their 60 forms, 49 kept their energy within 0.05 eV. Seven came out lower, by up to 0.4 eV (about 30% of r²SCAN's gap), and four higher, by up to 0.75. Forms in five compositions were relaxed again in cells eight times as large, in r²SCAN at the lower cutoff and with no new search. Some bare vacancies then gave their electrons to the band, and fell by 0.4 to 1.5 eV (30% of r²SCAN's gap or more), so the small cell can hold forms that a film wouldn't. They were all three neutral ones whose filled level lay within 0.3 eV of the conduction edge, three of 13 from there to 0.7, and seven of nine at +1 within 0.6, but none of 13 deeper forms. With electrons kept at the defect, 39 levels moved by 0.05 eV (root mean square; 4% of that gap), and 81 formation energies by 0.06, but 20 others, in which more than five atoms move over 0.5 Å, by 0.18 (15%). Those tests were made before the hydroxyl was searched at −1. With about twice the starts its energy stayed within 0.05 eV at 17 of 24 sites, fell at six, by up to 0.3 eV (about 25% of r²SCAN's gap), and rose at one, by 0.4. A site then also starts from the whole cell's other minima, which lowered about one in eight, by a median of 0.3 eV and up to 1.2. Others may be missed by as much. In cells eight times as large, 20 forms with two electrons trapped beside one H were relaxed again too. Five of the nine whose filled level lay over r²SCAN's conduction edge or within 0.3 eV of it gave them to the band, but none of 11 deeper ones. With their electrons kept, their levels moved by 0.05 eV (root mean square; 3% of r²SCAN's gap). With the hydroxyl, 13 r²SCAN levels differed in VASP by 0.02 eV (2% of the gap), and 11 lay on average 0.57 eV over the RPA's, HSE06's 0.36 over, DD-PBE0's 0.04 under and HISS's 0.06 over (19, 12, 1 and 2% of G₀W₀'s gap). The correction for images puts its whole charge at the H, which by a model of two point charges lowers its level by about 0.02 eV.", "lab_check": "Nothing that this method gives for defects in this film has been checked against measurements. Against six measured amorphous oxides with Sn or Mg, HSE06's gaps were on average 31% too narrow, and HISS's and DD-PBE0's 12 and 15% off (root mean squares). What follows is of the same method in oxides of In, Ga and Zn alone. We found no measured thermodynamic level or formation energy of this defect in an amorphous film, so those and their trends with composition are unchecked. r²SCAN and HSE06 make H a shallow donor in crystalline ZnO, In₂O₃ and β-Ga₂O₃, as H or muonium is observed to be, while DD-PBE0 and HISS put its (+1/−1) level 0.3 eV under β-Ga₂O₃'s conduction edge. In dense amorphous InGaZnO₄ each method makes the lowest H⁺ stabler than the lowest H⁻ up to the conduction edge, in all eight cells, and in HSE06 no neutral atom was stable at any of 58 sites, as measured carriers and muons imply. A hydroxyl beside two trapped electrons, which was searched after that check, is stabler than the cell's lowest H⁺ at the edge in one of them in DD-PBE0 and HISS, and in none in r²SCAN or HSE06. With no bar set, H⁻'s filled level there (at the 50 or so sites where it stood out from the valence band) was on average 27% shallower in HSE06 than a measured state that grows with H but may be OH's, and 3 to 6% deeper in HISS and DD-PBE0. Five of hydrogen's harmonic wavenumbers in crystalline ZnO and In₂O₃ were 5.3% from measured ones in r²SCAN (root mean square, with the stretches' anharmonicity taken out), which just misses our bar of 5%. HSE06's gap of amorphous InGaZnO₄ is 21% under measured ones, and DD-PBE0's and HISS's are 8 to 9% over.", "cell": {"atoms": "In30 Si10 Zn20 O85", "side_Å": 12.24, "film's_density_g/cm³": 5.81}, "site": "cell 3, site 112, an O that was chosen at random, apart from its cell's others", "cell's_gap_eV": {"r²SCAN": 1.43, "HSE06": 2.52, "DD-PBE0": 3.53, "HISS": 3.43, "HSE06, relaxed": 2.62}, "calculated_static_permittivity_in_the_correction": 13.3, "charges": [{"charge": "+1", "starting_structures": "60, of which 17 went to another place or bonding", "hydrogen_is": "a hydroxyl", "hydrogen": [{"nearest_O_Å": 0.971, "next_O_Å": 2.26, "between_those_O_Å": 2.79, "nearest_O's_metals": "Zn at 2.11 Å (5 O), In at 2.22 Å (5 O), In at 2.56 Å (6 O)", "Bader_charge_e": 0.56}], "from_the_chosen_site_Å": 4.06, "film's_change": {"furthest_move": "Zn by 0.31 Å"}, "atoms_within_3.5_Å_xyz": "H 0.00 0.00 0.00; O 0.63 -0.20 0.71; O -0.45 -1.80 -1.30; Zn 2.25 0.88 -0.10; O -0.72 2.31 -0.32; In 0.94 -2.32 0.14; In -2.39 1.15 0.32; In -0.14 0.62 3.01; Si 0.22 3.11 0.78; O -3.12 -0.80 0.01; O 1.79 2.63 0.62; O -2.21 0.78 2.52; O -0.42 1.39 -3.12; O -0.31 2.63 2.24", "H's_wavenumbers_cm⁻¹": [3669, 889, 738], "formation_energy_eV": {"r²SCAN": -0.66, "HSE06": -0.51, "DD-PBE0": -0.1, "HISS": -0.18, "HSE06, relaxed": -0.46}, "of_which_the_images'_correction_in_r²SCAN_eV": 0.12, "to_add_for_a_free_energy_eV": {"for its H, against 0.05 bar of H₂": {"250 °C": 0.57}}}, {"charge": "0", "searched_without": "any start from the hydroxyl beside trapped electrons, which with one electron may be a form too, and the lowest", "starting_structures": "2, of which 2 gave electrons to the conduction band", "no_form": "r²SCAN found none here, and the hybrids weren't tried."}, {"charge": "−1", "searched_as": "H⁻ on metal", "starting_structures": "45, of which 4 went to another place or bonding and 8 gave electrons to the conduction band", "hydrogen_is": "H on metal", "hydrogen": [{"nearest_O_Å": 2.446, "its_metals": "Zn at 1.56 Å (3 O), In at 1.89 Å (5 O)", "Bader_charge_e": -0.41}], "from_the_chosen_site_Å": 3.77, "film's_change": {"furthest_move": "O by 1.33 Å", "move_over_0.5_Å": "7 O, 2 Zn and 1 In", "bonds_broken": "2 In–O and 5 Zn–O", "bonds_made": "1 In–O and 5 Zn–O"}, "atoms_within_3.5_Å_xyz": "H 0.00 0.00 0.00; Zn 1.22 0.92 -0.34; In -0.37 -1.82 0.33; O -1.86 -0.70 1.42; O -1.71 -1.88 -1.22; O 2.58 -0.32 -1.10; O 2.28 0.00 1.73; O -1.75 2.26 -0.25; O 0.93 1.86 -2.10; O 1.22 -2.60 -1.27; O -0.80 2.26 2.20; In -3.14 0.82 0.61; O 0.71 -2.73 1.86; Si 2.21 -1.56 -2.05; O 2.73 2.08 0.16; Si -1.02 3.20 0.90; In -1.31 0.49 3.19", "H's_wavenumbers_cm⁻¹": [1938, 811, 450], "highest_filled_Kohn–Sham_level_with_over_8%_on_H,_where_near_or_over_the_valence_edge_eV": {"HSE06": -2.39, "DD-PBE0": -3.39, "HISS": -3.17, "HSE06, relaxed": -2.33}, "formation_energy_eV": {"r²SCAN": 0.86, "HSE06": 0.71, "DD-PBE0": 0.24, "HISS": 0.2, "HSE06, relaxed": 0.66}, "of_which_the_images'_correction_in_r²SCAN_eV": 0.1}, {"charge": "−1", "searched_as": "a hydroxyl beside two trapped electrons", "starting_structures": "95, of which 48 gave electrons to the conduction band, 8 trapped their charge elsewhere in the film and 10 went to another place or bonding, but the structure given came from the searches for H⁻ and its hops", "hydrogen_is": "a hydroxyl", "hydrogen": [{"nearest_O_Å": 0.979, "next_O_Å": 2.29, "between_those_O_Å": 2.88, "nearest_O's_metals": "In at 2.17 Å (6 O), In at 2.21 Å (6 O), In at 2.39 Å (4 O)", "Bader_charge_e": 0.54}], "trapped_electrons": {"of_the_highest_filled_level": "Zn with 3 O has 22% (and gains 0.54 e), In with 4 O has 20% (and gains 0.55 e)", "closest_of_those_metals": "Zn–In at 2.58 Å, against 3.09 in the perfect film"}, "from_the_chosen_site_Å": 3.35, "film's_change": {"furthest_move": "O by 1.31 Å", "move_over_0.5_Å": "7 O, 2 Zn and 2 In", "bonds_broken": "2 In–O and 6 Zn–O", "bonds_made": "1 In–O and 5 Zn–O"}, "atoms_within_3.5_Å_xyz": "H 0.00 0.00 0.00; O -0.61 -0.63 0.43; O -0.87 1.86 -1.00; In 1.00 -1.95 -0.74; Zn 2.05 0.35 -1.24; In -2.37 0.50 -0.17; O 0.01 1.92 1.49; In -0.46 0.12 2.50; Si -0.16 2.81 0.15; O -0.64 -2.50 -1.94; O -2.53 0.39 2.13; O 1.43 -0.83 2.91; O 3.20 -0.55 0.98", "H's_wavenumbers_cm⁻¹": [3437, 934, 813], "trapped_electrons'_Kohn–Sham_level_eV": {"r²SCAN": -0.16, "HSE06": -0.68, "DD-PBE0": -1.55, "HISS": -1.13, "HSE06, relaxed": -0.86}, "formation_energy_eV": {"r²SCAN": 0.87, "HSE06": 0.51, "DD-PBE0": 0.06, "HISS": 0.08, "HSE06, relaxed": 0.47}, "of_which_the_images'_correction_in_r²SCAN_eV": 0.09, "relaxed_at_+1,_in_r²SCAN_at_the_lower_cutoff": {"over_the_form_given_at_+1_eV": 0.17, "film's_furthest_atom_from_its_first_place_Å": 1.28}}], "level_(+1/−1)_from_the_conduction_edge_eV": {"r²SCAN": 0.76, "HSE06": 0.51, "DD-PBE0": 0.08, "HISS": 0.13, "HSE06, relaxed": 0.47}, "that_level_with_each_form_at_−1_eV": {"searched as H⁻ on metal": {"r²SCAN": 0.76, "HSE06": 0.61, "DD-PBE0": 0.17, "HISS": 0.19, "HSE06, relaxed": 0.56}, "searched as a hydroxyl beside two trapped electrons": {"r²SCAN": 0.77, "HSE06": 0.51, "DD-PBE0": 0.08, "HISS": 0.13, "HSE06, relaxed": 0.47}}, "stable_charge_at_the_conduction_edge,_before_any_hop": {"r²SCAN": "+1", "HSE06": "+1", "DD-PBE0": "+1", "HISS": "+1", "HSE06, relaxed": "+1"}, "those_methods_agree_on_it": true, "notes": ["At charge +1, it settled outside the places or the bonding that were searched, and the values are for where it went.", "In the first form at −1, it settled outside the places or the bonding that were searched, and the values are for where it went.", "In the first form at −1, the film doesn't go back once the defect is undone, but in r²SCAN stays 0.07 eV over where it began.", "In the second form at −1, in r²SCAN, the highest filled level lies over the conduction edge or within 0.3 eV of it, so in a larger cell the band may take its electrons.", "In the second form at −1, the film doesn't go back once the defect is undone, but in r²SCAN stays 0.07 eV over where it began."], "note_on_the_runs": "A run of rough relaxations has up to four, with the time of all and the steps of the longest.", "run_times": ["rough r²SCAN relaxations of a search, in our DFT code, 62 runs (145 to 146 atoms): 51 to 1,686 s each on 4 vCPUs (AMD EPYC, Intel Xeon).", "relaxations with a learned potential, and not DFT, 2 runs (146 atoms): 8 to 10 s each on one shared H100.", "r²SCAN relaxation and single point, in our DFT code, 6 runs (145 to 146 atoms): 182 to 723 s each on 8 vCPUs (AMD EPYC, Intel Xeon).", "single points in HSE06, DD-PBE0, HISS, with the search for lower states, in our DFT code, 4 runs (145 to 146 atoms): 39 to 71 s each on one H100.", "HSE06 relaxation and single point, in our DFT code (146 atoms): 268 s on 16 vCPUs (AMD EPYC).", "r²SCAN force constants by finite differences, in our DFT code, 3 runs (146 atoms): 126 to 770 s each on 8 vCPUs (AMD EPYC, Intel Xeon).", "HSE06 relaxation and single point, in our DFT code, 3 runs (145 to 146 atoms): 20 to 33 s each on one H100.", "the molecule H₂ in each method, in our DFT code (2 atoms): 59 s on one H200.", "single points in r²SCAN, HSE06, DD-PBE0, HISS, with the search for lower states, in our DFT code (145 atoms): 94 s on one H100.", "single points in HSE06, with the search for lower states, in our DFT code (145 atoms): 30 s on one H100."]}